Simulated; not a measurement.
{"formula": "SrCaCd2Pb2", "space_group": "P3m1", "property": "band gap", "method": {"name": "HSE06, without phonons or spin–orbit coupling, but for the values that name the coupling", "program": "dft", "known_error": "In our tests HSE06 closed several narrow gaps, of up to 0.3 eV, and an optical one of 0.75 eV. A zero can also be false where the real crystal has a lower symmetry."}, "structure": {"cell": {"a": 4.993, "c": 8.104}, "sites": [["Sr", "1a", 0, 0, 0], ["Ca", "1a", 0, 0, 0.4978], ["Cd", "1b", "1/3", "2/3", 0.3088], ["Cd", "1c", "2/3", "1/3", 0.7905], ["Pb", "1b", "1/3", "2/3", 0.6978], ["Pb", "1c", "2/3", "1/3", 0.2107]], "relaxed_in": "r²SCAN", "starting_structure": "a calculated one from the Open Quantum Materials Database"}, "values": {"band_gap_eV": 0.0, "band_gap_with_spin_orbit_eV": 0.0}, "ground_state": {"method": "r²SCAN", "program": "dft", "energy_above_hull_meV_per_atom": 2, "band_gap_eV": 0.0, "band_gap_with_spin_orbit_eV": 0.0, "magnetic_order": "none"}, "notes_on_the_results": {"notes": ["The valence and conduction bands overlap, by at least 0.37 eV.", "When HSE06 is made self-consistent with spin–orbit coupling, any gap is still under 0.05 eV.", "The remaining notes are on the crystal's structure and ground state.", "Spin–orbit coupling takes the ground state's density of states at the Fermi level from 0.09 to 0.13 per eV per atom."]}, "run_times": {"this_property": ["HSE06 single point with band energies (6 atoms, 144 k-points, bands at 4 k-points): 47 s on 16 vCPUs (Intel Xeon).", "HSE06+SOC single point with band energies (6 atoms, 144 k-points, bands at 3 k-points): 5.4 min on 32 vCPUs (Intel Xeon).", "Together these used 3.1 vCPU-hours."]}}